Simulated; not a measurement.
{"formula": "BaTiS3", "space_group": "P6_3/mmc", "property": "band gap", "method": {"name": "HSE06, without phonons or spin–orbit coupling, but for the values that name the coupling", "program": "dft"}, "notes": ["The change that spin–orbit coupling makes to the gap is from HSE06 made self-consistent with it.", "The remaining notes are on the crystal's structure and ground state.", "A real form can lie above another if it is made at high pressure or temperature. DFT can also misrank two forms, as r²SCAN puts rutile above anatase, and hcp Co above bcc."], "caution": "Some of these results are doubtful; see the notes after them.", "values": {"band_gap_eV": 0.14, "gap_type": "direct", "valence_top_at": "Γ", "conduction_bottom_at": "Γ", "least_direct_gap_eV": 0.14, "band_gap_with_spin_orbit_eV": 0.14, "least_direct_gap_with_spin_orbit_eV": 0.14}, "measured": ["The measured band gap is 0.27 eV, for light polarised along c, at an unstated temperature, by infrared transmission, on a single crystal, taken here to be of the form with space group P6_3/mmc (Zhao et al., arXiv:2204.03680, 2022).", "A measured gap includes the effects of vibrations and of spin–orbit coupling, which usually narrow it, and an optical one is lower again by the exciton's binding. Where the gap is indirect, a value that isn't said to be direct or indirect may be the lowest direct gap.", "Measured: band gap 0.27 eV (lowest infrared absorption edge).", "Measured: band gap 0.35 eV (lowest absorption edge in polarised infrared transmission)."], "structure": {"cell": {"a": 6.78, "c": 5.844}, "sites": [["Ba", "2c", "1/3", "2/3", 0.25], ["Ti", "2a", 0, 0, 0], ["S", "6h", 0.8351, 0.6702, 0.25]], "relaxed_in": "r²SCAN", "starting_structure": "a calculated one from the Materials Project"}, "ground_state": {"method": "r²SCAN", "program": "dft", "energy_above_hull_meV_per_atom": 13, "band_gap_eV": 0.0, "magnetic_order": "none"}, "notes_on_the_results": {"notes": ["In so narrow a gap the coupling may have inverted the bands, which this calculation doesn't check.", "The remaining notes are on the crystal's structure and ground state.", "The crystal lies 13 meV per atom above another structure of this formula, one from Alexandria in space group Cc.", "The ground state's bands, in r²SCAN, touch or overlap only slightly, and that functional can close a real gap."], "on_the_method": {"known_error": "In our tests on 27 semiconductors to which it gave under 1 eV, HSE06 missed the measured gap by 0.2 eV on average."}}, "run_times": {"this_property": ["HSE06 single point with band energies, 3 runs (10 atoms, 80 k-points): from 55 s to 61 s (both of those: bands at 3 k-points) on 16 vCPUs, summing to 2.9 min.", "HSE06 single point (10 atoms, 80 k-points): 20 s on 16 vCPUs (AMD EPYC).", "r²SCAN+SOC single point with band energies (10 atoms, 150 k-points, with a search for the band edges): 2.5 min on 16 vCPUs (AMD EPYC).", "HSE06+SOC single point with band energies, 3 runs (10 atoms, 80 k-points): from 4.7 min (bands at 2 k-points) to 12 min (bands at 3 k-points) on 16 vCPUs, summing to 24 min.", "Together these used 8.1 vCPU-hours."]}}